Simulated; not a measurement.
{"formula": "Sr3Ga3TaSi2O14", "space_group": "P321", "property": "electronic permittivity and Born charges", "method": {"name": "HSE06 perturbation theory, with the ions held, on the structure from r²SCAN", "program": "dft", "known_error": "In our tests of HSE06 on 19 crystals without moments, the electronic permittivity was typically 2% from the measured one, and at worst 35% too low."}, "notes": ["Those differ slightly, which adds to the error of any difference between the runs, and can by itself fail a check.", "The indices and the reflectance, at normal incidence, hold well below the gap and above the vibrations, and the polarisability is by Clausius and Mossotti's relation. A single permittivity is a mean over directions, and the single index and the reflectance follow from the mean electronic permittivity. The principal indices are listed lowest first, and the birefringence is their spread.", "Tensors have x along a and y in the plane of a and b, and a Born tensor is that of the atom at its site's listed position, with a row for each direction of the field. An element's sites are numbered in the structure's order.", "The structure's stability wasn't tested in HSE06.", "The values leave out spin–orbit coupling.", "The remaining notes are on the crystal's structure and ground state.", "In a wide-gap oxide of Ti, V, Nb, Ta, Mo or W, the gap in r²SCAN is typically 0 to 15% below the measured edge of absorption, by our tests."], "caution": "Some of these results are doubtful; see the notes after them.", "structure": {"cell": {"a": 8.306, "c": 5.079}, "sites": [["Sr", "3e", 0.4282, 0, 0], ["Ga", "3f", 0.7457, 0, 0.5], ["Ta", "1a", 0, 0, 0], ["Si", "2d", "1/3", "2/3", 0.5357], ["O", "2d", "1/3", "2/3", 0.2214], ["O", "6g", 0.0949, 0.2218, 0.2311], ["O", "6g", 0.167, 0.6927, 0.6692]], "relaxed_in": "r²SCAN", "starting_structure": "a measured one from the Crystallography Open Database"}, "values": {"electronic_permittivity": 3.1, "refractive_index": 1.76, "principal_refractive_indices": [1.745, 1.745, 1.795], "birefringence": 0.051, "reflectance_below_the_gap": 0.076, "electronic_polarisability_Å3_per_formula_unit": 29.9, "electronic_permittivity_tensor": [[3.04, 0, 0], [0, 3.04, 0], [0, 0, 3.22]], "born_charges_e": [{"site": "Sr", "mean": 2.52, "tensor": [[2.81, 0, 0], [0, 2.41, 0.06], [0, 0.11, 2.35]]}, {"site": "Ga", "mean": 2.98, "tensor": [[3.2, 0, 0], [0, 2.51, -0.33], [0, 0.3, 3.22]]}, {"site": "Ta", "mean": 5.91, "tensor": [[5.29, 0, 0], [0, 5.29, 0], [0, 0, 7.15]]}, {"site": "Si", "mean": 3.11, "tensor": [[3.2, 0.05, 0], [-0.05, 3.2, 0], [0, 0, 2.95]]}, {"site": "O1", "mean": -1.83, "tensor": [[-1.67, 0.02, 0], [-0.02, -1.67, 0], [0, 0, -2.16]]}, {"site": "O2", "mean": -2.2, "tensor": [[-1.54, 0.01, -0.35], [0.03, -2.48, -0.84], [-0.33, -0.92, -2.59]]}, {"site": "O3", "mean": -1.96, "tensor": [[-2.68, 0.26, 0.09], [0.3, -1.54, 0.1], [0.1, 0.1, -1.65]]}]}, "ground_state": {"method": "r²SCAN", "program": "dft", "energy_above_hull_meV_per_atom": 0, "magnetic_order": "none"}, "notes_on_the_results": {"notes": ["The field's k-mesh was a little too coarse. So HSE06's response is corrected by two thirds of the change that r²SCAN shows from that mesh to a converged one, since HSE06's electronic permittivity changed by about that share in our tests. Uncorrected, the mean electronic permittivity is 3.09."]}, "run_times": {"this_property": ["HSE06 single point (23 atoms, 9 k-points): 13 s on 16 vCPUs (AMD EPYC).", "HSE06 DFPT permittivity and Born charges with their ground state (23 atoms, 9 k-points): 4.3 min on 16 vCPUs (AMD EPYC).", "r²SCAN DFPT permittivity and Born charges with their ground state (23 atoms, 9 k-points): 72 s on 4 vCPUs (AMD EPYC).", "r²SCAN DFPT permittivity and Born charges with their ground state (23 atoms, 36 k-points, 36-point k-mesh for the density and further k-points of its own for the field's response): 1.8 min on 4 vCPUs (Intel Xeon Platinum 8259CL).", "Together these used 84 vCPU-minutes."]}}